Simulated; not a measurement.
{"material": "amorphous SiO₂/largely crystalline HfO₂ with an oxide layer of P", "family": "dipole layers between amorphous silica and largely crystalline hafnia", "design": {"dopant": "P", "codopant": null, "share": 50}, "added_cations_1e14_per_cm2": {"P": 7.26}, "method": "Learned potentials made this structure. NEP89 quenched the two films, and PET-MAD relaxed them, and then, with every mass set to 25 u, melted the middle of the stack at 5000 K, held it at 3200 K for 4.5 ps, cooled it to 1400 K in 9 ps and then to 100 K, and relaxed it. r²SCAN at 500 eV (PAW, Γ point, dipole correction) then relaxed it for up to 12 steps, towards 0.12 eV/Å. Atoms tagged 0 stayed where the potentials put them, and those tagged 2 moved as one body. The undoped stacks' and crystalline oxides' values were calculated beforehand in the DFT code, with the same PAW files. A threshold shift is the vacuum step of a blank, which is the same stack with a layer of HfO₂, less this stack's. In trials with P alone, no chain of bonds joined the silica to the hafnia in 3 of 16 cells. The shift of such a cell is that of two separate faces with the oxide between them, and not of a bonded gate stack.", "check_against_measurements": "This method missed its check: for six elements, differences between mean shifts were 0.32 V off, where 0.25 was allowed and predicting no change gives 0.44. That supports a large change's direction, and not its size. The other quantities are unchecked. No measured shift was compared for P.", "limits": "There is no silicon channel, gate metal or fixed charge, and the layer was put at the interface by hand. The potentials have no explicit long-range electrostatics. PET-MAD's energies favour large dipoles more than r²SCAN's do, so it probably exaggerates differences between layers. The slab's free faces can set its gap. The melt's height is fixed by an assumed volume for each oxide, which the added thickness mostly repeats.", "note": "This is one small glass. Its step scatters from glass to glass by 0.6 to 1.2 V, depending on the layer, so only the mean of many is a prediction. A state's shares are as the DFT code divides it among the atoms, and another division would give other shares.", "zero_of_the_shifts": "The blank only adds HfO₂ to HfO₂, which should shift nothing, yet its vacuum step lies 0.26 ± 0.05 V from that of the stack with no layer, for an unknown cause. So the zero of these shifts is unsure by about that much, and those from the blank were mostly more negative than the measured ones.", "threshold_shift_of_all_cells_V": {"mean": -0.386, "standard_error": 0.126, "cells": 123, "mean_from_the_stack_with_no_layer": -0.117}, "r2SCAN": {"vacuum_step_hafnia_less_silica_eV": -2.071, "slab_gap_eV": 3.376, "highest_filled_state_shares": {"O": 0.94, "Si": 0.0, "Hf": 0.01, "P": 0.05}, "lowest_empty_state_shares": {"O": 0.4, "Si": 0.0, "Hf": 0.6, "P": 0.0}, "threshold_shift_V": 0.527, "largest_force_left_eV_per_angstrom": 0.118, "dopants": {"P": {"effective_coordination_number": 3.84, "oxygen_bond_angstrom": 1.539, "share_of_its_oxygens_on_Si": 0.17, "share_of_its_oxygens_on_Hf": 0.67}}, "Si_O_Si_bridges": 45, "oxygens_on_one_Si": 6, "O_O_bonds": 0}, "structure_from_the_learned_potentials": {"cell_angstrom": [10.5, 10.5, 30.0], "elements": "O Si Si Si O O O Si O O O O O O O Si O O Si Si O O Si O O Si O O Si O Si O Si O Si O O O Si O O O O O Si Si O O O Si O O O O Si O O Si O O O O O Si O Si O Si Si Si O O O O O Hf O Hf O O Hf Hf Hf Hf Hf O O O Hf O O O O Hf O Hf O O O O O O O O O O O O O Hf O Hf Hf O Hf Hf O O O O Hf Hf O O O Hf O O Hf O Hf Hf Hf O O O Hf O O O O Hf O O O O O O P P O P O O P O O O O O P O O O P O P O O P O O", "tags": "1110101001101010110001001000111010000111111011110110101010000101001110101111211111112121212222212212122212221221222111112111222111222211221221211111111111111111111111111111", "positions_angstrom": [[0.495, 7.298, 12.728], [6.285, 9.422, 10.247], [1.755, 6.793, 11.8], [6.634, 8.382, 7.262], [6.938, 3.974, 13.451], [3.826, 2.789, 8.577], [7.513, 9.95, 11.164], [9.465, 2.589, 8.03], [0.504, 2.255, 7.566], [8.415, 6.222, 12.92], [1.349, 7.2, 10.253], [0.215, 10.23, 7.524], [5.547, 8.108, 10.88], [9.564, 5.928, 5.842], [5.251, 0.179, 10.399], [0.152, 10.073, 5.888], [0.33, 2.9, 11.454], [6.205, 2.631, 10.178], [8.408, 1.641, 5.593], [4.251, 2.934, 7.037], [5.741, 6.997, 7.264], [3.501, 9.943, 14.824], [5.97, 5.375, 7.185], [7.142, 5.053, 6.121], [7.164, 4.94, 11.045], [5.689, 0.572, 5.855], [8.088, 7.968, 6.719], [10.138, 7.206, 8.153], [10.406, 1.581, 10.628], [1.639, 5.178, 11.984], [6.1, 4.248, 10.072], [8.391, 1.663, 7.228], [3.474, 3.436, 9.991], [6.766, 9.087, 8.704], [2.854, 0.858, 5.901], [1.548, 0.157, 5.229], [4.211, 0.313, 5.185], [1.136, 0.934, 9.756], [10.362, 6.778, 9.698], [8.878, 2.282, 15.69], [4.53, 4.626, 10.373], [8.922, 8.802, 12.99], [1.985, 3.946, 9.771], [4.683, 4.481, 6.738], [9.404, 7.405, 12.352], [4.86, 7.527, 12.243], [5.688, 6.225, 12.741], [9.297, 2.15, 9.574], [3.076, 2.492, 5.976], [7.811, 1.164, 15.028], [10.253, 5.175, 10.059], [6.43, 4.784, 8.621], [9.278, 7.473, 10.711], [9.149, 4.119, 7.633], [7.056, 5.384, 12.588], [2.651, 0.53, 7.511], [3.261, 7.284, 12.076], [9.586, 7.378, 6.62], [9.504, 0.503, 5.194], [8.792, 3.213, 5.194], [6.974, 1.133, 5.004], [3.721, 2.231, 11.052], [6.045, 9.573, 6.349], [5.241, 1.651, 11.057], [5.433, 1.809, 6.892], [8.686, 4.574, 6.14], [9.863, 0.431, 11.594], [8.6, 10.232, 12.32], [0.864, 4.301, 10.873], [1.196, 0.878, 8.145], [8.212, 0.717, 13.544], [10.424, 8.464, 5.722], [8.453, 2.71, 21.404], [3.231, 1.334, 20.113], [1.732, 7.736, 21.243], [6.392, 4.348, 20.912], [10.146, 1.308, 23.18], [3.267, 3.837, 20.858], [4.865, 8.254, 21.433], [8.368, 7.846, 21.308], [5.12, 1.638, 19.218], [9.902, 9.409, 20.762], [8.344, 1.52, 19.725], [6.609, 9.092, 20.817], [6.646, 5.087, 24.569], [1.351, 2.799, 21.316], [4.897, 9.039, 24.933], [6.839, 0.599, 18.615], [4.897, 7.671, 23.463], [1.242, 10.406, 21.005], [3.142, 3.836, 22.983], [6.646, 6.554, 23.174], [10.149, 3.836, 22.986], [10.145, 5.085, 24.572], [3.144, 1.307, 23.178], [10.054, 3.971, 20.925], [4.893, 3.789, 24.934], [1.398, 9.035, 24.935], [8.504, 5.234, 20.616], [10.145, 6.555, 23.179], [5.31, 0.142, 20.695], [1.398, 3.788, 24.946], [1.395, 0.978, 24.996], [8.396, 0.982, 24.994], [2.714, 8.662, 17.034], [8.392, 6.233, 24.992], [6.653, 3.834, 22.986], [4.897, 0.98, 24.988], [4.956, 2.73, 21.286], [4.896, 2.42, 23.462], [6.653, 9.084, 22.98], [1.217, 1.414, 19.539], [1.395, 7.67, 23.46], [1.395, 6.232, 24.993], [8.396, 7.672, 23.461], [2.849, 6.662, 16.747], [6.746, 2.931, 19.463], [6.492, 6.0, 19.425], [10.001, 2.745, 19.356], [2.226, 6.643, 18.87], [10.146, 10.332, 24.566], [3.406, 9.886, 21.08], [9.468, 5.57, 17.876], [4.525, 10.38, 17.805], [3.148, 6.556, 23.178], [6.648, 10.335, 24.565], [10.148, 9.084, 22.979], [9.962, 0.27, 19.257], [8.518, 6.812, 19.282], [8.224, 0.029, 21.125], [1.395, 2.423, 23.469], [8.398, 2.424, 23.467], [3.145, 10.332, 24.565], [8.401, 3.79, 24.944], [1.093, 5.406, 20.651], [10.472, 7.523, 19.632], [3.145, 5.084, 24.57], [6.649, 1.306, 23.175], [8.041, 8.782, 19.103], [4.898, 6.232, 24.996], [8.399, 9.038, 24.936], [6.617, 9.477, 17.384], [3.145, 9.084, 22.978], [7.73, 10.48, 16.078], [5.534, 8.769, 15.854], [2.119, 3.289, 18.812], [4.661, 5.214, 21.276], [3.011, 9.161, 19.332], [5.877, 6.894, 18.308], [1.343, 6.832, 20.07], [4.326, 4.087, 19.064], [3.069, 9.825, 17.938], [9.327, 4.823, 15.395], [2.003, 0.424, 17.882], [4.361, 8.762, 14.824], [3.658, 7.35, 15.052], [5.57, 8.271, 18.94], [3.021, 4.59, 16.853], [0.253, 3.665, 16.685], [0.267, 2.999, 14.124], [9.97, 3.294, 15.29], [4.502, 3.499, 14.071], [5.092, 8.628, 13.415], [7.146, 7.174, 17.448], [10.256, 5.197, 16.652], [4.718, 6.353, 17.554], [5.782, 2.889, 13.77], [4.121, 2.343, 17.462], [6.437, 2.048, 14.933], [3.374, 3.582, 17.916], [0.834, 6.18, 16.305], [5.806, 1.822, 12.591]]}, "structure_after_r2SCAN": {"cell_angstrom": [10.5, 10.5, 30.0], "elements": "O Si Si Si O O O Si O O O O O O O Si O O Si Si O O Si O O Si O O Si O Si O Si O Si O O O Si O O O O O Si Si O O O Si O O O O Si O O Si O O O O O Si O Si O Si Si Si O O O O O Hf O Hf O O Hf Hf Hf Hf Hf O O O Hf O O O O Hf O Hf O O O O O O O O O O O O O Hf O Hf Hf O Hf Hf O O O O Hf Hf O O O Hf O O Hf O Hf Hf Hf O O O Hf O O O O Hf O O O O O O P P O P O O P O O O O O P O O O P O P O O P O O", "tags": "1110101001101010110001001000111010000111111011110110101010000101001110101111211111112121212222212212122212221221222111112111222111222211221221211111111111111111111111111111", "positions_angstrom": [[0.529, 7.367, 12.714], [6.315, 9.484, 10.244], [1.781, 6.84, 11.782], [6.634, 8.382, 7.262], [6.943, 4.066, 13.407], [3.826, 2.789, 8.577], [7.544, 10.014, 11.165], [9.465, 2.589, 8.03], [0.504, 2.255, 7.566], [8.453, 6.301, 12.894], [1.371, 7.237, 10.237], [0.215, 10.23, 7.524], [5.572, 8.205, 10.935], [9.564, 5.928, 5.842], [5.292, 0.253, 10.381], [0.152, 10.073, 5.888], [0.375, 2.935, 11.462], [6.22, 2.719, 10.228], [8.408, 1.641, 5.593], [4.251, 2.934, 7.037], [5.741, 6.997, 7.264], [3.226, 10.277, 14.486], [5.97, 5.375, 7.185], [7.142, 5.053, 6.121], [7.094, 5.107, 11.035], [5.689, 0.572, 5.855], [8.088, 7.968, 6.719], [10.138, 7.206, 8.153], [10.431, 1.623, 10.636], [1.674, 5.229, 11.969], [6.074, 4.326, 10.085], [8.391, 1.663, 7.228], [3.457, 3.47, 9.971], [6.766, 9.087, 8.704], [2.854, 0.858, 5.901], [1.548, 0.157, 5.229], [4.211, 0.313, 5.185], [1.136, 0.94, 9.758], [10.374, 6.82, 9.702], [8.777, 2.563, 15.609], [4.497, 4.676, 10.35], [8.952, 8.88, 13.005], [1.971, 3.987, 9.751], [4.683, 4.481, 6.738], [9.44, 7.49, 12.341], [4.861, 7.644, 12.289], [5.736, 6.392, 12.84], [9.314, 2.181, 9.584], [3.076, 2.492, 5.976], [7.765, 1.358, 15.003], [10.247, 5.229, 10.101], [6.43, 4.784, 8.621], [9.313, 7.566, 10.705], [9.149, 4.119, 7.633], [7.064, 5.51, 12.588], [2.651, 0.53, 7.511], [3.283, 7.333, 12.076], [9.586, 7.378, 6.62], [9.504, 0.503, 5.194], [8.792, 3.213, 5.194], [6.974, 1.133, 5.004], [3.717, 2.28, 11.046], [6.045, 9.573, 6.349], [5.238, 1.716, 11.054], [5.433, 1.809, 6.892], [8.686, 4.574, 6.14], [9.878, 0.507, 11.637], [8.611, 10.309, 12.34], [0.875, 4.346, 10.88], [1.196, 0.878, 8.145], [8.182, 0.798, 13.564], [10.424, 8.464, 5.722], [8.002, 3.248, 21.363], [2.78, 1.887, 20.058], [1.265, 8.291, 21.195], [5.927, 4.872, 20.874], [9.685, 1.873, 23.14], [2.821, 4.318, 20.808], [4.399, 8.814, 21.392], [7.913, 8.39, 21.268], [4.654, 2.174, 19.09], [9.44, 9.954, 20.707], [7.88, 2.061, 19.674], [6.148, 9.633, 20.776], [6.185, 5.652, 24.529], [0.888, 3.342, 21.27], [4.437, 9.604, 24.893], [6.418, 1.177, 18.465], [4.437, 8.236, 23.423], [0.795, 10.953, 20.946], [2.681, 4.402, 22.943], [6.185, 7.12, 23.134], [9.689, 4.402, 22.946], [9.685, 5.651, 24.532], [2.683, 1.873, 23.138], [9.598, 4.503, 20.879], [4.432, 4.355, 24.894], [0.938, 9.601, 24.895], [8.043, 5.767, 20.585], [9.684, 7.121, 23.138], [4.868, 0.678, 20.57], [0.937, 4.354, 24.906], [0.934, 1.544, 24.955], [7.935, 1.547, 24.954], [2.298, 9.22, 16.933], [7.932, 6.799, 24.952], [6.192, 4.4, 22.946], [4.436, 1.545, 24.947], [4.51, 3.255, 21.268], [4.436, 2.986, 23.422], [6.193, 9.649, 22.94], [0.751, 1.944, 19.473], [0.934, 8.236, 23.42], [0.934, 6.798, 24.953], [7.936, 8.238, 23.421], [2.399, 7.2, 16.716], [6.293, 3.453, 19.435], [6.014, 6.569, 19.464], [9.537, 3.277, 19.309], [1.746, 7.205, 18.819], [9.685, 10.898, 24.526], [2.953, 10.434, 21.019], [9.099, 6.015, 17.93], [4.068, 10.926, 17.751], [2.687, 7.122, 23.138], [6.188, 10.901, 24.525], [9.687, 9.65, 22.939], [9.501, 0.798, 19.21], [8.065, 7.319, 19.252], [7.759, 0.569, 21.066], [0.934, 2.989, 23.429], [7.937, 2.99, 23.427], [2.684, 10.897, 24.525], [7.94, 4.356, 24.904], [0.588, 5.972, 20.593], [10.006, 8.089, 19.578], [2.684, 5.65, 24.53], [6.189, 1.872, 23.135], [7.611, 9.312, 19.068], [4.437, 6.798, 24.956], [7.939, 9.604, 24.896], [6.281, 9.985, 17.343], [2.684, 9.649, 22.938], [7.656, 10.743, 16.132], [5.171, 9.292, 15.84], [1.643, 3.842, 18.762], [4.176, 5.729, 21.188], [2.575, 9.684, 19.275], [5.424, 7.436, 18.316], [0.867, 7.388, 20.021], [3.908, 4.473, 18.996], [2.629, 10.356, 17.882], [8.82, 5.221, 15.505], [1.536, 0.933, 17.847], [4.09, 9.125, 14.72], [3.348, 7.758, 15.065], [5.152, 8.839, 18.895], [2.584, 5.133, 16.825], [-0.061, 4.158, 16.621], [-0.135, 3.74, 13.993], [9.633, 3.786, 15.233], [4.476, 3.658, 13.951], [4.975, 8.783, 13.444], [6.709, 7.629, 17.455], [9.84, 5.655, 16.668], [4.239, 6.896, 17.61], [5.75, 3.016, 13.708], [3.569, 2.827, 17.336], [6.36, 2.194, 14.91], [2.895, 4.077, 17.849], [0.365, 6.685, 16.274], [5.791, 1.89, 12.595]]}, "run_times": ["melt and quench of 2 cells with the learned potential PET-MAD, 64 runs (172 atoms): 2,562 to 6,478 s each on 4 vCPUs (AMD EPYC, Intel Xeon).", "r²SCAN relaxation, 127 runs (172 atoms): 106 to 929 s each on 16 vCPUs (AMD EPYC, Intel Xeon).", "HSE06 single point, 4 runs (172 atoms): 365 to 768 s each on 16 vCPUs (AMD EPYC, Intel Xeon)."]}